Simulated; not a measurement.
{"formula": "EuPt2InSi", "space_group": "P4/nmm", "property": "Mössbauer parameters", "of": {"nucleus": "151Eu"}, "method": {"name": "r²SCAN", "program": "dft", "known_error": "In our tests its isomer shifts missed 26 measured ones by 1.3 mm/s on average, of a range of 14."}, "notes": ["The parameters are for atoms at rest. Velocities are for the γ ray of 21.54 keV. The coupling is eQVzz, for the ground level's tabulated quadrupole moment Q of +903 mb (Stone, IAEA, INDC(NDS)-0833, 2021).", "The isomer shift is against EuF₃, from the density at the nucleus by a straight line that is fitted to the measured shifts of 26 sites. It spreads the shifts of Eu(II) about half as widely again as they are measured. For Eu(III) it has held only in oxides and a fluoride. Beside Cl and Br, r²SCAN left that ion partly divalent, and its shift 4 mm/s too low. We haven't compared this nucleus's calculated couplings with measured ones.", "Spin–orbit coupling is left out, which can move the gradients at and beside Eu, Pt and In. In our tests it moved some heavy elements' by next to nothing, and Bi's in Bi₂Se₃ by over half.", "The gradients are those of the magnetic state, whose order, uneven filling of the orbitals or slight distortion can give a site a gradient or an asymmetry that the structure's symmetry forbids.", "In a metal, Eu that is really trivalent or of intermediate valence can come out too nearly divalent, with a shift that is several mm/s too low.", "The remaining notes are on the crystal's structure and ground state.", "r²SCAN puts Eu's filled 4f levels too high, which narrows the gap of a compound of divalent Eu or closes it, and its volume can be 5% too small.", "r²SCAN can choose the wrong magnetic order in a metal."], "structure": {"origin_choice": 2, "cell": {"a": 4.316, "c": 10.693}, "sites": [["Eu", "2c", 0.25, 0.25, 0.2353], ["Pt", "2a", 0.75, 0.25, 0], ["Pt", "2c", 0.25, 0.25, 0.6665], ["In", "2b", 0.75, 0.25, 0.5], ["Si", "2c", 0.25, 0.25, 0.8866]], "relaxed_in": "r²SCAN", "starting_structure": "a calculated one from the Open Quantum Materials Database"}, "values": {"sites": {"Eu": {"isomer_shift_mm_per_s": -8.3, "quadrupole_coupling_mm_per_s": 9.75, "Vzz_1e21_V_per_m2": 7.76, "asymmetry": 0.01, "Vzz_axis": "along c"}}}, "ground_state": {"method": "r²SCAN", "program": "dft", "energy_above_hull_meV_per_atom": 0, "magnetic_order": "antiferromagnetic"}, "notes_on_the_results": {"notes": ["No hyperfine field is given, since in our tests at Eu and Gd its contact part was 3 to 8 times the whole measured field.", "The remaining notes are on the crystal's structure and ground state.", "Spin–orbit coupling takes the ground state's density of states at the Fermi level from 0.73 to 0.88 per eV per atom."]}, "run_times": {"this_property": ["r²SCAN single point with electric field gradients, 2 runs (20 atoms, spin-polarised): 80 s (216 k-points) and 3.8 min (486 k-points) on 16 vCPUs (Intel Xeon)."]}}